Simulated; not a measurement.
{"formula": "Tl2Cr3O12", "space_group": "Pbcn", "property": "Bader charges", "method": {"name": "r²SCAN, with Bader's analysis of the density", "program": "our DFT code", "known_error": "In our tests on over 100 crystals, our DFT code's and VASP's mean charges of an element differed by 0.01 e in the median, and by about 0.3 e at most, in perchlorates, where our DFT code's match a calculation with all the electrons."}, "notes": ["Sites are numbered by element in the order of the structure's list, and are given only where an element's atoms differ by 0.05 e or more.", "A Bader charge is not an oxidation state: in a salt it's usually smaller, and in an alloy it also counts how the atoms share the space.", "Our own script averages the atoms' charges, and gives any maximum of the density on a bond between two like atoms of a non-metal or metalloid to those atoms.", "The values leave out spin–orbit coupling.", "The remaining notes are on the crystal's structure and ground state.", "The gap in r²SCAN is typically 20 to 30% too narrow, by our tests."], "structure": {"cell": {"a": 12.932, "b": 8.74, "c": 8.787}, "sites": [["Tl", "8d", 0.0931, 0.2472, 0.1034], ["Cr", "4c", 0, 0.6075, 0.25], ["Cr", "8d", 0.1679, 0.1168, 0.4701], ["O", "8d", 0.072, 0.2811, 0.8577], ["O", "8d", 0.0735, 0.5, 0.6431], ["O", "8d", 0.0834, 0.2218, 0.3583], ["O", "8d", 0.0996, 0.0056, 0.583], ["O", "8d", 0.2386, 0.2326, 0.5765], ["O", "8d", 0.2392, 0.0179, 0.3652]], "relaxed_in": "r²SCAN", "starting_structure": "a measured one from the Crystallography Open Database"}, "values": {"mean_charges_e": {"Tl": 1.81, "Cr": 2.2, "O": -0.85}, "charges_of_unlike_sites_e": {"O1": -0.87, "O2": -0.85, "O3": -1.0, "O4": -0.86, "O5": -0.87, "O6": -0.66}, "mean_basin_volumes_Å3": {"Tl": 15.3, "Cr": 7.4, "O": 16.3}}, "ground_state": {"method": "r²SCAN", "program": "our DFT code", "energy_above_hull_meV_per_atom": 15, "magnetic_order": "none"}, "run_times": {"this_property": ["Our DFT code, r²SCAN single point with Bader charges (68 atoms, 36 k-points): 65 s on 16 vCPUs (Intel Xeon)."]}}